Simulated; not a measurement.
{"formula": "C8H18N2NiP2S2", "space_group": "P2_1/c", "property": "Bader charges", "method": {"name": "r²SCAN+rVV10, with Bader's analysis of the density", "program": "our DFT code", "known_error": "In our tests on over 100 crystals, our DFT code's and VASP's mean charges of an element differed by 0.01 e in the median, and by about 0.3 e at most, in perchlorates, where our DFT code's match a calculation with all the electrons."}, "notes": ["Sites are numbered by element in the order of the structure's list, and are given only where an element's atoms differ by 0.05 e or more.", "A Bader charge is not an oxidation state: in a salt it's usually smaller, and in an alloy it also counts how the atoms share the space.", "Our own script averages the atoms' charges, and gives any maximum of the density on a bond between two like atoms of a non-metal or metalloid to those atoms.", "The remaining notes are on the crystal's structure and ground state.", "In a crystal of molecules, the gap in r²SCAN+rVV10 was typically 35 to 45% narrower than by G₀W₀ in our tests."], "structure": {"cell": {"a": 6.24, "b": 6.858, "c": 17.321, "beta": 111.61}, "sites": [["N", "4e", 0.2027, 0.1333, 0.968], ["H", "4e", 0.0794, 0.022, 0.5681], ["H", "4e", 0.1167, 0.5449, 0.3125], ["H", "4e", 0.1187, 0.0284, 0.675], ["H", "4e", 0.1197, 0.615, 0.7085], ["H", "4e", 0.1508, 0.5977, 0.9027], ["H", "4e", 0.16, 0.1118, 0.2621], ["H", "4e", 0.4983, 0.2538, 0.7258], ["H", "4e", 0.5089, 0.2398, 0.6241], ["H", "4e", 0.4761, 0.5286, 0.3275], ["Ni", "2a", 0, 0, 0], ["C", "4e", 0.036, 0.1007, 0.6151], ["C", "4e", 0.0688, 0.0382, 0.203], ["C", "4e", 0.3408, 0.2086, 0.9465], ["C", "4e", 0.4493, 0.1745, 0.1653], ["P", "4e", 0.1385, 0.1507, 0.1206], ["S", "4e", 0.4722, 0.6868, 0.0842]], "relaxed_in": "r²SCAN+rVV10", "starting_structure": "a measured one from the Crystallography Open Database"}, "values": {"mean_charges_e": {"N": -1.43, "H": 0.06, "Ni": 0.71, "C": -0.39, "P": 1.94, "S": 0.18}, "charges_of_unlike_sites_e": {"C1": -0.7, "C2": -0.7, "C3": 0.52, "C4": -0.7}, "mean_basin_volumes_Å3": {"N": 17.1, "H": 6.6, "Ni": 13.0, "C": 12.1, "P": 10.2, "S": 30.7}}, "ground_state": {"method": "r²SCAN+rVV10", "program": "our DFT code", "energy_above_hull_meV_per_atom": 127, "magnetic_order": "none"}, "notes_on_the_results": {"notes": ["The remaining notes are on the crystal's structure and ground state.", "Its volume ends 9% smaller than in the measured structure from which it began. The calculation leaves out thermal and zero-point expansion."]}, "run_times": {"this_property": ["Our DFT code, r²SCAN+rVV10 single point with Bader charges (66 atoms, 60 k-points): 25 s on 16 vCPUs (AMD EPYC)."]}}